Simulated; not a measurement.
{"formula": "BaCaMnS3", "space_group": "Cmcm", "property": "altermagnetism and spin splitting", "method": {"name": "r²SCAN+rVV10", "program": "dft", "known_error": "Its classing of a given order agreed with a second analysis for all 137 antiferromagnets in our tests, so it is as sure as the calculated order and structure."}, "notes": ["In the calculated order, spins are opposed in all of the Mn–Mn pairs at 4.12 Å and in none at 5.33 Å. The real crystal's pattern can be another.", "The remaining notes are on the crystal's structure and ground state.", "Without a U, the gap in r²SCAN+rVV10 of a compound with moments on an open d shell can be several times too narrow.", "r²SCAN+rVV10 can choose the wrong magnetic order, or give one to a crystal that really has none."], "structure": {"cell": {"a": 4.116, "b": 13.625, "c": 10.521}, "sites": [["Ba", "4c", 0, 0.2537, 0.25], ["Ca", "4a", 0, 0, 0], ["Mn", "4c", 0, 0.5309, 0.25], ["S", "4c", 0, 0.9342, 0.25], ["S", "8f", 0, 0.3661, 0.5704]], "relaxed_in": "r²SCAN+rVV10", "starting_structure": "a calculated one from the Open Quantum Materials Database"}, "values": {"is_altermagnet": false, "largest_spin_moment_within_a_sphere_μB": 4.01}, "ground_state": {"method": "r²SCAN+rVV10", "program": "dft", "energy_above_hull_meV_per_atom": 40, "magnetic_order": "antiferromagnetic"}, "notes_on_the_results": {"notes": ["It isn't an altermagnet, since a translation takes one spin's atoms to the other's, which makes the two spins' bands the same at every k-point. None of the orders that were searched is one."]}}